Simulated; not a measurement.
{"formula": "Na2LiAlSb2", "space_group": "Ibam", "property": "refractive index and optical absorption", "method": {"name": "r²SCAN+rVV10 by independent particles, moved to HSE06's gap, without excitons, local fields, phonons or spin–orbit coupling", "program": "dft", "known_error": "In our tests on 54 crystals with direct gaps over 1.2 eV, it missed the refractive index measured below the gap by 3% on average, while Abbe numbers were about a quarter too high, and absorption near the edge was often only half the measured."}, "notes": ["If p, d or f levels of Sb form a band edge, spin–orbit coupling mixes them, which can brighten a weak or forbidden transition, though not one that parity forbids, and can shrink the spread between polarisations.", "The onsets share the error of HSE06's gap. In our tests on 150 semiconductors to which it gave 1 to 4 eV, HSE06 missed the measured gap by 0.3 eV on average, and was up to about 1 eV too narrow in ionic ones.", "Coordinates of k are in the reciprocal axes of the conventional cell.", "The remaining notes are on the crystal's structure and ground state.", "Without spin–orbit coupling, a narrow gap in r²SCAN+rVV10 of a compound of Sb, Te, Hg or Tl can be too wide as well as too narrow.", "With spin–orbit coupling a gap in r²SCAN+rVV10 is usually too narrow, so it needn't be nearer the real one than the gap without."], "caution": "Some of these results are doubtful; see the notes after them.", "structure": {"cell": {"a": 6.241, "b": 14.727, "c": 6.5}, "sites": [["Na", "8j", 0.2355, 0.1742, 0], ["Li", "4a", 0, 0, 0.25], ["Al", "4b", 0.5, 0, 0.25], ["Sb", "8j", 0.2325, 0.39, 0]], "relaxed_in": "r²SCAN+rVV10", "starting_structure": "a calculated one from the Alexandria database"}, "values": {"refractive_index_at_long_wavelengths": 2.96, "electronic_permittivity": 8.79, "refractive_index_at_589_nm": 3.63, "refractive_index_at_589_nm_by_polarisation": {"along a": 3.67, "along b": 3.4, "along c": 3.81}, "birefringence_at_long_wavelengths": 0.189, "birefringence_at_589_nm": 0.411, "abbe_number": null, "onset_of_direct_absorption_at_1_per_μm_eV": 1.91, "onset_above_band_gap_eV": 0.83, "onset_of_direct_absorption_at_10_per_μm_eV": 2.4, "direct_absorption_at_589_nm_per_μm": 2.0, "efficiency_of_an_ideal_solar_cell_0.5_μm_thick_by_direct_absorption_percent": 13.7}, "ground_state": {"method": "r²SCAN+rVV10", "program": "dft", "energy_above_hull_meV_per_atom": 0, "magnetic_order": "none"}, "notes_on_the_results": {"notes": ["Every transition is moved up by 0.21 eV, which makes the least direct gap 1.36 eV, as in HSE06. The band gap in HSE06 is 1.08 eV, and without phonons nothing is absorbed between the two.", "The transition across r²SCAN+rVV10's least direct gap, at the zone-boundary point k = (0, 1, 0), is forbidden or nearly so: its Kane energy 2|p|²/m is under 0.01 eV. The first transition at that point whose mean Kane energy is 1 eV or more lies 1.63 eV higher.", "Direct absorption that is under 1 per μm, but can still matter in a thick piece, begins at the least direct gap of 1.36 eV.", "Some polarisation reaches 1 per μm at 1.88 eV, and at 2.09 eV all of them do, a spread of 0.20 eV. By axis, it is first reached at 1.90 eV along a, 2.09 eV along b and 1.88 eV along c.", "Up to 8 eV, the mean ε₂, smoothed by 0.1 eV, has a peak of 19 at 4.1 eV.", "Light of 589 nm lies above the direct gap, so the index there is the real part of a complex one, which we haven't tested and which can change fast with the wavelength. The mean index rises by 0.6611 from 656 to 486 nm, for an Abbe number of 4.0, which doesn't count, since the crystal absorbs at or near those wavelengths.", "Sunlight (AM1.5G) offers 44.5 mA/cm² above the band gap of 1.08 eV, of which a film 500 nm thick on a mirror, with no reflection at its front, absorbs 19.3 by direct transitions. With only the radiative loss of a perfect absorber with that gap, a film's efficiency would be 13.7%.", "Spin–orbit coupling, which is left out, narrows the least direct gap by 0.15 eV, and may move the onsets by as much. The absorption at 589 nm could then be much stronger."]}, "run_times": {"this_property": ["HSE06 single point with band energies (12 atoms, 64 k-points, bands at 3 k-points): 29 s on 16 vCPUs (Intel Xeon).", "r²SCAN+rVV10 single point with independent-particle optics (12 atoms, 120 k-points, 60-point k-mesh for the optics, 109 bands, k·p interpolation between the k-points): 86 s on 4 vCPUs (Intel Xeon).", "r²SCAN+rVV10 single point with independent-particle optics (12 atoms, 120 k-points, 1 k-point for the optics, 19 empty bands): 38 s on 4 vCPUs (Intel Xeon).", "Together these used 16 vCPU-minutes."]}}